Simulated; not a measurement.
{"formula": "Ba2Au5Al5", "space_group": "Amm2", "property": "Bader charges", "method": {"name": "r²SCAN, with Bader's analysis of the density", "program": "our DFT code", "known_error": "In our tests on over 100 crystals, our DFT code's and VASP's mean charges of an element differed by 0.01 e in the median, and by about 0.3 e at most, in perchlorates, where our DFT code's match a calculation with all the electrons."}, "notes": ["Sites are numbered by element in the order of the structure's list, and are given only where an element's atoms differ by 0.05 e or more.", "A Bader charge is not an oxidation state: in a salt it's usually smaller, and in an alloy it also counts how the atoms share the space.", "Our own script averages the atoms' charges, and gives any maximum of the density on a bond between two like atoms of a non-metal or metalloid to those atoms.", "Electrons between the atoms, as in an electride, count as an atom's unless the density has a maximum there.", "The values leave out spin–orbit coupling."], "values": {"mean_charges_e": {"Ba": 1.3, "Au": -1.99, "Al": 1.47}, "charges_of_unlike_sites_e": {"Au1": -1.95, "Au2": -1.74, "Au3": -2.27, "Al1": 0.86, "Al2": 1.62}, "mean_basin_volumes_Å3": {"Ba": 26.4, "Au": 31.2, "Al": 9.7}}, "structure": {"cell": {"a": 5.553, "b": 11.03, "c": 8.402}, "sites": [["Ba", "2a", 0, 0, 0], ["Ba", "2b", 0.5, 0, 0.3276], ["Au", "2a", 0, 0, 0.596], ["Au", "4d", 0, 0.1942, 0.3598], ["Au", "4e", 0.5, 0.1897, 0.9289], ["Al", "2b", 0.5, 0, 0.7469], ["Al", "8f", 0.2489, 0.2016, 0.6446]], "relaxed_in": "r²SCAN", "starting_structure": "a calculated one, made by putting other elements into a structure from the Materials Project or the Crystallography Open Database and relaxing it with the learned potential PET-OMat"}, "ground_state": {"method": "r²SCAN", "program": "our DFT code", "energy_above_hull_meV_per_atom": 0, "magnetic_order": "none"}, "run_times": {"this_property": ["Our DFT code, r²SCAN single point with Bader charges (12 atoms, 360 k-points): 21 s on 16 vCPUs (AMD EPYC)."]}}